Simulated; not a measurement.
{"formula": "MgHf3Ir4", "space_group": "R-3m", "property": "Bader charges", "method": {"name": "r²SCAN, with Bader's analysis of the density", "program": "our DFT code", "known_error": "In our tests on over 100 crystals, our DFT code's and VASP's mean charges of an element differed by 0.01 e in the median, and by about 0.3 e at most, in perchlorates, where our DFT code's match a calculation with all the electrons."}, "notes": ["Sites are numbered by element in the order of the structure's list, and are given only where an element's atoms differ by 0.05 e or more.", "A Bader charge is not an oxidation state: in a salt it's usually smaller, and in an alloy it also counts how the atoms share the space.", "Our own script averages the atoms' charges, and gives any maximum of the density on a bond between two like atoms of a non-metal or metalloid to those atoms.", "Electrons between the atoms, as in an electride, count as an atom's unless the density has a maximum there.", "The values leave out spin–orbit coupling.", "The remaining notes are on the crystal's structure and ground state.", "The magnetic orders were compared without spin–orbit coupling, which is strong on Ir, and can change which is lowest."], "caution": "The crystal's structure or ground state is in some doubt; see the notes after the results.", "structure": {"cell": {"a": 4.578, "c": 22.417}, "sites": [["Mg", "3a", 0, 0, 0], ["Hf", "3b", 0, 0, 0.5], ["Hf", "6c", 0, 0, 0.2545], ["Ir", "6c", 0, 0, 0.1282], ["Ir", "6c", 0, 0, 0.3782]], "relaxed_in": "r²SCAN", "starting_structure": "a calculated one from the Alexandria database"}, "values": {"mean_charges_e": {"Mg": 1.62, "Hf": 1.83, "Ir": -1.78}, "charges_of_unlike_sites_e": {"Ir1": -1.65, "Ir2": -1.9}, "mean_basin_volumes_Å3": {"Mg": 5.2, "Hf": 12.0, "Ir": 23.6}}, "ground_state": {"method": "r²SCAN", "program": "our DFT code", "energy_above_hull_meV_per_atom": 55, "magnetic_order": "ferromagnetic", "kind_of_order_is_decided_in_this_method": false}, "notes_on_the_results": {"notes": ["The remaining notes are on the crystal's structure and ground state.", "The magnetic order is undecided, since the lowest states are too close to rank with confidence. DFT often gives a metal weak moments that the real one lacks, so this one's may not be real."]}, "run_times": {"this_property": ["Our DFT code, r²SCAN single point with Bader charges (8 atoms, 864 k-points, spin-polarised): 32 s on 16 vCPUs (AMD EPYC)."]}}